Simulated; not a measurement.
{"formula": "MnNi5", "space_group": "Cmmm", "property": "phonon-limited electrical resistivity", "method": {"name": "Harmonic phonons and their coupling to each spin's electrons by linear response in PBEsol, without spin–orbit coupling, and then the Boltzmann equation with the spins held in the ground state's order, whose result our own script scales to the converged plasma energies", "program": "dft", "known_error": "It leaves out magnons and disorder of the spins, and in our tests it gave 0.24 to 0.79 times the measured resistivities of seven magnets that are ordered at 300 K, and Fe's current a polarisation of 21%, against 77% measured in a film (arXiv:2412.20531)."}, "notes": ["Its metals are perfectly ordered here, and a real alloy of them may not be. The resistivity is the ordered model's. Scattering by disorder is left out, and can far outweigh the phonons', so the disordered alloy's may be many times higher.", "The mesh of phonons stands for a supercell 15 Å wide.", "The resistivity that is given without an axis is the inverse of the conductivity's mean over directions, any mean free path is a mean too, and each plasma energy a root mean square.", "Magnons and disorder of the spins are left out. They add to the resistivity and mix the two spins' currents, the more so the nearer the ordering temperature is, which isn't calculated here.", "A magnet's phonons are interpolated plainly, with no correction from the mesh for the Fermi surface, which can put λ a fifth or more off.", "These numbers are for spins that are held in order, which can itself make directions differ. If the real crystal orders only below 300 K, or not at all, then at 300 K its current isn't polarised, and any disordered moments may scatter more than the phonons do.", "It's in PBEsol since we don't run r²SCAN's linear response on magnets.", "The remaining notes are on the crystal's structure and ground state.", "r²SCAN can give a metal moments that are too large, or that the real one lacks, and can choose the wrong order."], "caution": "Some of these results are doubtful; see the notes after them.", "structure": {"cell": {"a": 3.525, "b": 10.567, "c": 3.529}, "sites": [["Mn", "2a", 0, 0, 0], ["Ni", "2c", 0.5, 0, 0.5], ["Ni", "4i", 0, 0.332, 0], ["Ni", "4j", 0, 0.1701, 0.5]], "relaxed_in": "r²SCAN", "starting_structure": "a calculated one from the Alexandria database"}, "values": {"resistivity_300K_microohm_cm": 6.2, "resistivity_by_axis_300K_microohm_cm": {"a": 5.0, "b": 7.0, "c": 7.1}, "current_weighted_mean_free_path_300K_nm": 22, "currents_spin_polarisation_towards_the_majority_percent": 64, "largest_size_of_that_polarisation_along_any_direction_percent": 72, "carriers_by_spin": {"majority": {"plasma_energy_eV": 4.1, "states_at_fermi_level_per_eV_per_atom": 0.4, "electron_phonon_coupling_lambda": 0.12, "transport_electron_phonon_coupling": 0.13}, "minority": {"plasma_energy_eV": 2.5, "states_at_fermi_level_per_eV_per_atom": 0.59, "electron_phonon_coupling_lambda": 0.21, "transport_electron_phonon_coupling": 0.22}}}, "ground_state": {"method": "r²SCAN", "program": "dft", "energy_above_hull_meV_per_atom": 7, "magnetic_order": "ferromagnetic"}, "notes_on_the_results": {"notes": ["The values aren't for the structure given, but for the one to which it relaxes again in PBEsol, where its volume is 2.8% smaller. The moments within its atoms' spheres are 18% below the ground state's, and its net moment is 5.93 μB per formula unit, against the ground state's 7.00.", "The current is shared between the spins by Ziman's formula, as if only phonons scattered, and no collision flipped a spin. Its polarisation is then +64% in the mean over directions, and runs from +52% to +72% with the direction.", "Any mean free path isn't scaled to the converged plasma energies, and its convergence wasn't checked. With an eighth of the points on the mesh for the Fermi surface, the resistivity differs by up to 10%. For a spin that carries much of the current, the density of states on the mesh for the Fermi surface is 4% above the converged one, so λ is probably about as much too high. The phonons' own mesh wasn't refined. At q = (0, 0, 0.5), q = (0, 1, 0.5) and q = (0.5, 0.5, 0) in the reciprocal axes of the cell that is given, where a distortion would double the primitive cell, the phonons are merely interpolated, so an instability there could be missed."]}, "run_times": {"this_property": ["PBEsol single point, 2 runs (6 atoms, spin-polarised): 4 s (160 k-points) and 17 s (1,344 k-points) on 4 vCPUs (AMD EPYC 9R45).", "PBEsol relaxation (6 atoms, 576 k-points, spin-polarised, 6 steps): 16 s on 4 vCPUs (AMD EPYC 9R45).", "PBEsol DFPT electron–phonon coupling with its ground state and Boltzmann resistivity (6 atoms, 288 k-points, 36-point q-mesh, 7,776-point fine k- and q-mesh, spin-polarised): 42 min on 60 vCPUs (Intel Xeon).", "Together these used 42 vCPU-hours."]}}